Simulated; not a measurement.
{"formula": "Ag5VS4F2", "space_group": "Amm2", "property": "refractive index and optical absorption", "method": {"name": "r²SCAN by independent particles, moved to HSE06's gap, without excitons, local fields, phonons or spin–orbit coupling", "program": "dft", "known_error": "In our tests on 54 crystals with direct gaps over 1.2 eV, it missed the refractive index measured below the gap by 3% on average, while Abbe numbers were about a quarter too high, and absorption near the edge was often only half the measured."}, "notes": ["The onsets share the error of HSE06's gap. In our tests on nine compounds of Cu with an early transition metal, HSE06 was usually too wide, by 0.3 eV on average, and in two such oxides of Ag it was within 0.25.", "Coordinates of k are in the reciprocal axes of the conventional cell.", "The remaining notes are on the crystal's structure and ground state.", "r²SCAN puts Cu's and Ag's filled d levels too high, so such a compound's gap is typically 0.6 to 1.1 eV too narrow, and can close."], "structure": {"cell": {"a": 6.913, "b": 11.184, "c": 5.92}, "sites": [["Ag", "2a", 0, 0, 0], ["Ag", "8f", 0.2535, 0.1921, 0.4691], ["V", "2b", 0.5, 0, 0.9067], ["S", "4c", 0.2475, 0, 0.6884], ["S", "4e", 0.5, 0.1558, 0.125], ["F", "4d", 0, 0.186, 0.1928]], "relaxed_in": "r²SCAN", "starting_structure": "a calculated one, made by putting other elements into a structure from the Materials Project or the Crystallography Open Database and relaxing it with the learned potential PET-OMat"}, "values": {"refractive_index_at_long_wavelengths": 2.96, "electronic_permittivity": 8.77, "refractive_index_at_589_nm": 2.81, "refractive_index_at_589_nm_by_polarisation": {"along a": 2.82, "along b": 2.71, "along c": 3.0}, "birefringence_at_long_wavelengths": 0.329, "birefringence_at_589_nm": 0.29, "abbe_number": null, "onset_of_direct_absorption_at_1_per_μm_eV": 1.36, "onset_above_band_gap_eV": 0.25, "onset_of_direct_absorption_at_10_per_μm_eV": 1.58, "direct_absorption_at_589_nm_per_μm": 24, "efficiency_of_an_ideal_solar_cell_0.5_μm_thick_by_direct_absorption_percent": 25.5}, "ground_state": {"method": "r²SCAN", "program": "dft", "energy_above_hull_meV_per_atom": 197, "magnetic_order": "none"}, "notes_on_the_results": {"notes": ["Every transition is moved up by 0.62 eV, which makes the least direct gap 1.35 eV, as in HSE06. The band gap in HSE06 is 1.11 eV, and without phonons nothing is absorbed between the two.", "The transition across r²SCAN's least direct gap, at the zone-boundary point k = (0.5, 1, 0), is weak: its Kane energy 2|p|²/m is 0.31 eV, as a mean over polarisations (0.00 along a, 0.00 along b and 0.92 along c). The first transition at that point whose mean Kane energy is 1 eV or more lies 0.43 eV higher.", "The polarisations' onsets lie close together: their spread, from where one reaches 1 per μm to where all do, is 0.05 eV.", "Up to 8 eV, the mean ε₂, smoothed, has peaks of 8.8 at 1.8 eV, 8.2 at 3.4 eV and 5.1 at 6.8 eV.", "Light of 589 nm lies above the direct gap, so the index there is the real part of a complex one, which we haven't tested and which can change fast with the wavelength. The mean index doesn't rise from 656 nm to 486, where it is 3.11 and 2.92, so it has no Abbe number.", "Sunlight (AM1.5G) offers 44.0 mA/cm² above the band gap of 1.11 eV, of which a film 500 nm thick on a mirror, with no reflection at its front, absorbs 34.2 by direct transitions. With only the radiative loss of a perfect absorber with that gap, a film's efficiency would be 25.5%."]}, "run_times": {"this_property": ["HSE06 single point with band energies (12 atoms, 90 k-points, bands at 7 k-points): 55 s on 16 vCPUs (AMD EPYC).", "r²SCAN single point with independent-particle optics, 2 runs (12 atoms, 144 k-points): 41 s (1 k-point for the optics, 23 empty bands) and 13 min (50 empty bands) on 4 vCPUs (AMD EPYC).", "Together these used 71 vCPU-minutes."]}}